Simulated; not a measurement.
{"formula": "PtS2", "space_group": "P-3m1", "property": "each d shell's own U and V, and the gap and moments with them", "method": {"name": "linear response for U and V, starting from the crystal as relaxed in r²SCAN+rVV10", "program": "dft", "settings": {"element": "Pt"}, "run_in": "PBEsol+U+V", "as_run": ["The DFT code calculated U and V by linear response in PBEsol, without spin and with no atom moved, and repeated that until they were self-consistent."], "by_quantity": ["band gap: PBEsol with its own U and V"], "in_general": "U, the repulsion within a d shell, and V, that with the ligands' p shells, come from their occupations' response to shifted levels, self-consistently in PBEsol, on the ground state's structure and magnetic order. A U belongs to its functional and orbitals, here the 2+ ions'. Gaps missed measured ones by 0.7 eV on average. A 3d oxide's valence top can be falsely O p, as in LiCoO₂. The DFT code calculates the states, their responses and each U and V. Our own scripts take means, gaps and orbitals' shares from its outputs, and the middle of any V that it gives only as a range.", "caveats": ["U and V are calculated, but the orbitals on which they act were chosen here partly for giving gaps nearer to some measured ones, perhaps including this crystal's."]}, "notes": ["The DFT code calculated U and V by linear response in PBEsol, without spin and with no atom moved, and repeated that until they were self-consistent."], "values": {"mean_U_by_linear_response_in_eV": 5.49, "mean_V_to_the_ligands_by_linear_response_in_eV": 0.45, "band_gap_by_PBEsol+U+V_in_eV": 0.56, "largest_moment_of_an_atom_by_PBEsol+U+V_in_μB": 0, "d_share_of_the_valence-band_top_by_PBEsol+U+V_in_%": 0}, "structure": {"cell": {"a": 3.552, "c": 5.127}, "sites": [["Pt", "1a", 0, 0, 0], ["S", "2d", "1/3", "2/3", 0.2391]], "relaxed_in": "r²SCAN+rVV10", "starting_structure": "a measured one from the Crystallography Open Database"}, "notes_on_the_results": {"notes": ["U: Pt 5.49 eV. V: Pt–S 0.45 eV at 2.39 Å.", "Raising the d levels of one Pt atom drives electrons out of its shell at 0.260 per eV with the potential held, and at 0.111 once the other electrons have responded. U is roughly the difference of those two rates' reciprocals.", "Occupations of the natural d orbitals, out of 1: Pt, 8.48 electrons, 0.97 × 3, 0.66 × 2 of each spin.", "Band gap: U and V give 0.56 eV, the same U alone gives 0.41 eV, and plain PBEsol gives 0.52 eV.", "Within 0.3 eV of the k-mesh's band edges, the valence band is 97% S p, and the conduction band 49% S p and 41% Pt d. Here d is counted on the 2+ ions' orbitals."]}, "run_times": {"this_calculation": ["PBEsol+U+V self-consistent Hubbard parameters by DFPT with ground states and bands (3 atoms, 36 k-points, 36-point q-mesh): 57 s on 4 vCPUs (Intel Xeon)."]}}